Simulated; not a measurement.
{"series": "S on Si's site in Si, at each charge, as a scatterer of heat", "what_changes": "the charge", "about": "These values are gathered from the members' own records, and the series may have further members that aren't given here. A pair of members is compared in the methods that have both. The methods disagree on it if two put it in opposite orders, each by more than any stated margin, and it's otherwise too close to tell if one is within that margin. Signs are counted likewise. A percentage is null where the mean size is within the margin. Agreement between methods doesn't show that they're right.", "quantities": [{"quantity": "the thermal resistivity that 1e20 defects per cm³ add at 300 K, in m K/kW", "methods_and_checks": ["Each value is from VASP's force constants in that method, our T-matrix for one defect, and phono3py's Boltzmann equation, with our own sum over the three lowest branches. HSE06 and PBEsol take part of their force constants from r²SCAN, so the three aren't independent. Scattering by free carriers is left out, and for dopants that give them the measured added resistivity is typically four times r²SCAN's. For other impurities r²SCAN's is typically off by a factor of 1.6, either way. Both missed our pass mark of 1.5. Defects nearly always lower the conductivity, so the tally of signs says little here."], "members": [{"member": "a charge of +2", "r²SCAN": 2.15, "HSE06": 1.91, "PBEsol": 1.89}, {"member": "a charge of +1", "note": "It's rough in HSE06 and PBEsol, for a reason that its own record gives.", "r²SCAN": 9.77, "HSE06": 8.96, "PBEsol": 7.3}, {"member": "a charge of 0", "note": "It's rough in every method, for a reason that its own record gives.", "r²SCAN": 10.7, "HSE06": 10.5, "PBEsol": 9.69}], "agreement": {"all methods": {"on_each_member's_sign": {"agree": 3, "disagree": 0}, "on_each_pair's_order": {"agree": 3, "disagree": 0}}, "HSE06 against r²SCAN": {"on_each_member's_sign": {"agree": 3, "disagree": 0}, "on_each_pair's_order": {"agree": 3, "disagree": 0}, "mean_difference": -0.417, "mean_absolute_difference_as_percent_of_the_mean_size": 5.5, "mean_absolute_difference_in_changes_between_members_as_percent_of_their_mean_size": 7.1}, "PBEsol against r²SCAN": {"on_each_member's_sign": {"agree": 3, "disagree": 0}, "on_each_pair's_order": {"agree": 3, "disagree": 0}, "mean_difference": -1.25, "mean_absolute_difference_as_percent_of_the_mean_size": 16.5, "mean_absolute_difference_in_changes_between_members_as_percent_of_their_mean_size": 25.8}}}, {"quantity": "the fall in the conductivity, as a mean over directions, at 300 K with 1e20 defects per cm³, in per cent", "methods_and_checks": ["Each value is from VASP's force constants in that method, our T-matrix for one defect, and phono3py's Boltzmann equation, with our own sum over the three lowest branches. HSE06 and PBEsol take part of their force constants from r²SCAN, so the three aren't independent. Scattering by free carriers is left out, and for dopants that give them the measured added resistivity is typically four times r²SCAN's. For other impurities r²SCAN's is typically off by a factor of 1.6, either way. Both missed our pass mark of 1.5. Defects nearly always lower the conductivity, so the tally of signs says little here."], "members": [{"member": "a charge of +2", "r²SCAN": 25.4, "HSE06": 24.2, "PBEsol": 19.4}, {"member": "a charge of +1", "note": "It's rough in HSE06 and PBEsol, for a reason that its own record gives.", "r²SCAN": 60.8, "HSE06": 60.0, "PBEsol": 48.2}, {"member": "a charge of 0", "note": "It's rough in every method, for a reason that its own record gives.", "r²SCAN": 63.1, "HSE06": 63.7, "PBEsol": 55.2}], "agreement": {"margin": 1.0, "all methods": {"on_each_member's_sign": {"agree": 3, "disagree": 0}, "on_each_pair's_order": {"agree": 3, "disagree": 0}}, "HSE06 against r²SCAN": {"on_each_member's_sign": {"agree": 3, "disagree": 0}, "on_each_pair's_order": {"agree": 3, "disagree": 0}, "mean_difference": -0.467, "mean_absolute_difference_as_percent_of_the_mean_size": 1.7, "mean_absolute_difference_in_changes_between_members_as_percent_of_their_mean_size": 4.8}, "PBEsol against r²SCAN": {"on_each_member's_sign": {"agree": 3, "disagree": 0}, "on_each_pair's_order": {"agree": 3, "disagree": 0}, "mean_difference": -8.83, "mean_absolute_difference_as_percent_of_the_mean_size": 17.7, "mean_absolute_difference_in_changes_between_members_as_percent_of_their_mean_size": 17.5}}}, {"quantity": "the guest's mean stiffness against being moved alone, as a change in per cent from that of the atom that it replaces", "methods_and_checks": ["Each value is from VASP's force constants in that method, our T-matrix for one defect, and phono3py's Boltzmann equation, with our own sum over the three lowest branches. HSE06 and PBEsol take part of their force constants from r²SCAN, so the three aren't independent. Scattering by free carriers is left out, and for dopants that give them the measured added resistivity is typically four times r²SCAN's. For other impurities r²SCAN's is typically off by a factor of 1.6, either way. Both missed our pass mark of 1.5."], "members": [{"member": "a charge of +2", "r²SCAN": -52.0, "HSE06": -48.0, "PBEsol": -50.0}, {"member": "a charge of +1", "note": "It's rough in HSE06 and PBEsol, for a reason that its own record gives.", "r²SCAN": -63.0, "HSE06": -61.0, "PBEsol": -58.0}, {"member": "a charge of 0", "note": "It's rough in every method, for a reason that its own record gives.", "r²SCAN": -66.0, "HSE06": -64.0, "PBEsol": -62.0}], "agreement": {"margin": 2.0, "all methods": {"on_each_member's_sign": {"agree": 3, "disagree": 0}, "on_each_pair's_order": {"agree": 3, "disagree": 0}}, "HSE06 against r²SCAN": {"on_each_member's_sign": {"agree": 3, "disagree": 0}, "on_each_pair's_order": {"agree": 3, "disagree": 0}, "mean_difference": 2.67, "mean_absolute_difference_as_percent_of_the_mean_size": 4.4, "mean_absolute_difference_in_changes_between_members_as_percent_of_their_mean_size": 14.3}, "PBEsol against r²SCAN": {"on_each_member's_sign": {"agree": 3, "disagree": 0}, "on_each_pair's_order": {"agree": 3, "disagree": 0}, "mean_difference": 3.67, "mean_absolute_difference_as_percent_of_the_mean_size": 6.1, "mean_absolute_difference_in_changes_between_members_as_percent_of_their_mean_size": 21.4}}}]}